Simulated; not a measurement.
{"formula": "Sr2YReO6", "space_group": "P2_1/c", "property": "magnetic ground state among collinear orders", "method": {"name": "r²SCAN", "program": "dft", "known_error": "On insulators without a U in our tests, it told rightly whether a magnet has a net moment or is an antiferromagnet in 124 of 135, missed measured ordered moments by 0.4 μB on average, and gave an order to 9 of 22 that really have none. Its competing phases and elements may have used any of our builds. Put on one zero, their energies agreed within 0.13 meV per atom in nine of ten, but about one magnetic run in fifty ended in another state."}, "notes": ["The moments are spins alone, and a site's is that within a sphere whose radius is about 0.4 of its atom's shortest bond. That holds only a third to three quarters of a 4d or 5d ion's spin.", "A label such as O2 counts that element's sites, in the structure's order.", "The values with spin–orbit coupling rest on a further run, with no atom moved and the spins started along c. All the others leave it out.", "With spin–orbit coupling a gap in r²SCAN is usually too narrow, so it needn't be nearer the real one than the gap without.", "The magnetic orders were compared without spin–orbit coupling, which is strong on Re, and can change which is lowest."], "caution": "Some of these results are doubtful; see the notes after them.", "structure": {"cell": {"a": 5.816, "b": 5.845, "c": 10, "beta": 125.46}, "sites": [["Sr", "4e", 0.2601, 0.032, 0.7499], ["Y", "2a", 0, 0, 0], ["Re", "2d", 0.5, 0, 0.5], ["O", "4e", 0.1928, 0.0161, 0.2682], ["O", "4e", 0.272, 0.7074, 0.0414], ["O", "4e", 0.3414, 0.236, 0.0408]], "relaxed_in": "r²SCAN", "starting_structure": "a calculated one from the Alexandria database"}, "values": {"magnetic_order": "antiferromagnetic", "kind_of_order_is_decided_in_this_method": true, "net_moment_μB_per_formula_unit": 0.0, "site_moments_μB": {"Re": [0.87, -0.87], "O2": [0.06, -0.06], "O3": [0.03, -0.03]}, "with_spin_orbit": {"sizes_of_spin_moments_μB": {"Re": 0.84}}, "without_it_on_the_same_k_points": {"sizes_of_spin_moments_μB": {"Re": 0.87}}, "list_of_orders_from_another_structure_or_filling": [{"order": "spins opposed in half of the Re–Re pairs at 5.80 Å, all at 5.82 Å and none at 5.85 Å", "energy_meV_per_magnetic_atom": -5.1}, {"order": "spins opposed in half of the Re–Re pairs at 5.80 Å, none at 5.82 Å and all at 5.85 Å", "energy_meV_per_magnetic_atom": -2.7}, {"order": "an order that has the ground state's share of opposed spins among its nearest pairs (spins opposed in half of the Re–Re pairs at 5.80 Å, all at 5.82 Å and all at 5.85 Å)", "energy_meV_per_magnetic_atom": -2.2}, {"order": "parallel spins", "energy_meV_per_magnetic_atom": 0}, {"order": "spins opposed in all of the Re–Re pairs at 5.80 Å, none at 5.82 Å and none at 5.85 Å", "energy_meV_per_magnetic_atom": 34}]}, "ground_state": {"method": "r²SCAN", "program": "dft", "energy_above_hull_meV_per_atom": 18}, "notes_on_the_results": {"notes": ["By their coarse meshes of k-points, the list's energies can be several meV off.", "The runs in the list of orders may have had another structure, spin state or filling of the orbitals than the ground state, so their energies needn't measure the coupling of its spins.", "Spins are opposed in half of the Re–Re pairs at 5.80 Å and in all at 5.82 Å. The spins form (110) layers 1.8 Å apart, two up and two down.", "This is the lowest state found from nine collinear starts and from another calculation's result. The list's distances and energies, per Re, are from rougher runs with fewer k-points, on the structure relaxed from parallel spins. With the two compared states relaxed and with the full k-points, this state lies 12.6 meV per Re below parallel spins. The two may differ in their structure, moments or orbitals as well as their order, so that needn't be a coupling of the spins, and the lead may be smaller. The order that is lowest in the list has no final run to set against this one, so the pattern of the opposed spins is in doubt. The list leaves out further states. In the list, the state at +34 is a metal.", "The ground state's band edges weren't searched for again with spin–orbit coupling, so its gap with that may be too wide.", "Without a U, the gap in r²SCAN of a compound with moments on an open d shell can be several times too narrow.", "The search for the ground state also went on from the structure and moments of another calculation of this crystal, which had ended lower than its usual starts, and whose times aren't counted here."]}}